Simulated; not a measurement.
{"formula": "Sr2TiVO6", "space_group": "C2/m", "property": "refractive index and optical absorption", "method": {"name": "r²SCAN+U by independent particles, moved to HSE06's gap, without excitons, local fields, phonons or spin–orbit coupling", "program": "dft", "known_error": "We have no test on magnets, and in our tests on 54 other crystals with direct gaps over 1.2 eV, it missed the refractive index measured below the gap by 3% on average."}, "notes": ["HSE06 can hold up moments and open a false gap in a compound that is really a metal, as many with one d electron or a mixed valence are.", "The onsets share the error of HSE06's gap. In our tests on seven magnetic oxides of Ti or V, HSE06's gap was 0.9 to 2.2 eV wider than the measured one.", "The remaining notes are on the crystal's structure and ground state.", "r²SCAN+U can choose the wrong magnetic order, or give one to a crystal that really has none.", "A U can give moments to a compound with one d electron that really has none, as it does the metal SrVO₃, and VO₂, whose ions really pair.", "With a U, an order of the d orbitals can distort a crystal far more than it really does."], "caution": "Some of these results are doubtful; see the notes after them.", "structure": {"cell": {"a": 9.515, "b": 5.499, "c": 5.451, "beta": 124.85}, "sites": [["Sr", "4i", 0.2503, 0, 0.7503], ["Ti", "2a", 0, 0, 0], ["V", "2d", 0, 0.5, 0.5], ["O", "4i", 0.2493, 0, 0.2552], ["O", "8j", 0.0031, 0.2519, 0.749]], "relaxed_in": "r²SCAN+U (U = 1.4 eV on Ti and 1 eV on V)", "starting_structure": "a calculated one from the Alexandria database"}, "values": {"refractive_index_at_long_wavelengths": 2.33, "electronic_permittivity": 5.42, "refractive_index_at_589_nm": 2.56, "refractive_index_at_589_nm_by_polarisation": {"perpendicular to the ab plane": 2.47, "along b": 2.51, "along a": 2.69}, "abbe_number": null, "onset_of_direct_absorption_at_1_per_μm_eV": 2.39, "onset_above_band_gap_eV": 0.66, "onset_of_direct_absorption_at_10_per_μm_eV": 2.49, "direct_absorption_at_589_nm_per_μm": 0.81, "efficiency_of_an_ideal_solar_cell_0.5_μm_thick_by_direct_absorption_percent": 13.4}, "ground_state": {"method": "r²SCAN+U", "program": "dft", "energy_above_hull_meV_per_atom": 9, "magnetic_order": "antiferromagnetic"}, "notes_on_the_results": {"notes": ["Every transition is moved up by 1.35 eV, which makes the least direct gap 1.90 eV, as in HSE06. The band gap in HSE06 is 1.73 eV, and without phonons nothing is absorbed between the two.", "The transition across r²SCAN+U's least direct gap is forbidden or nearly so: its Kane energy 2|p|²/m is under 0.01 eV. The first transition at that point whose mean Kane energy is 1 eV or more lies 2.15 eV higher.", "Direct absorption that is under 1 per μm, but can still matter in a thick piece, begins at the least direct gap of 1.90 eV.", "Some polarisation reaches 1 per μm at 2.01 eV, and at 2.45 eV all of them do, a spread of 0.44 eV. The first polarisation lies at 23° from a and the last at 60° from a, 83° apart. In between, the strongest absorption falls back to 0.96 per μm, at 2.35 eV.", "Up to 9 eV, the mean ε₂, smoothed by 0.1 eV, has peaks of 3.7 at 2.6 eV, 1.7 at 3.2 eV, 4.4 at 5.1 eV and 7.3 at 6.3 eV.", "Light of 589 nm lies above the direct gap, so the index there is the real part of a complex one, which we haven't tested and which can change fast with the wavelength. The mean index rises by 0.4711 from 656 to 486 nm, for an Abbe number of 3.3, which doesn't count, since the crystal absorbs at or near those wavelengths.", "Sunlight (AM1.5G) offers 21.6 mA/cm² above the band gap of 1.73 eV, of which a film 500 nm thick on a mirror, with no reflection at its front, absorbs 10.3 by direct transitions. With only the radiative loss of a perfect absorber with that gap, a film's efficiency would be 13.4%. That is as uncertain as the absorption near the edge.", "The shift exceeds the gap that it corrects, so the strength of the absorption near the edge is uncertain. Where that absorption is strong, the index is uncertain too, even at long wavelengths. In a magnet one shift for all transitions is crude, and those within an ion's own shell, which colour many such crystals, are missing.", "The remaining notes are on the crystal's structure and ground state.", "The crystal's structure is within 0.1 Å of space group Fm-3m.", "The crystal's relaxation began in space group Fm-3m with 10 atoms in the primitive cell, and didn't keep that symmetry."]}, "run_times": {"this_property": ["HSE06 single point (20 atoms, 32 k-points, spin-polarised): 89 s on 16 vCPUs (AMD EPYC).", "r²SCAN+U single point with independent-particle optics (20 atoms, 256 k-points, 175 bands, k·p interpolation between the k-points, spin-polarised): 1.8 min on 16 vCPUs (AMD EPYC).", "r²SCAN+U single point with independent-particle optics (20 atoms, 256 k-points, 1 k-point for the optics, 66 empty bands, spin-polarised): 50 s on 16 vCPUs (AMD EPYC).", "Together these used 65 vCPU-minutes."]}}